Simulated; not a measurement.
{"formula": "La2MgO4", "space_group": "Cmce", "property": "surface energy and band edges", "of": {"face": "(0 0 1)", "termination": "half a plane of O, with O at 1.09 Å beneath it as cut"}, "method": {"name": "r²SCAN on a slab, with HSE06 for the band edges that are marked so", "program": "dft", "known_error": "In our tests on ten faces, ionisation energies were on average 0.4 eV off in HSE06 and 0.8 in r²SCAN, and up to 1.1 and 1.7 too low (MgO), and seven faces' affinities 0.3 and 0.4 eV off on average, and up to 0.9 and 1.2; the surface energy is untested."}, "notes": ["The band edges are the crystal's own, and leave out the face's states in the gap.", "The cut leaves half of one plane on each side, and a face that ends in a whole plane can have very different values.", "The cut breaks 23.3 La–O (2.48 to 3.21 Å) and 5.8 Mg–O (1.97 Å) bonds per nm², for the two new faces together.", "The slab is bare and stoichiometric. A learned potential (PET-OMat) chose its cut and starting positions, from which r²SCAN relaxed it, with its middle held. A reconstruction may have been missed.", "The remaining notes are on the crystal's structure and ground state.", "The gap in r²SCAN is typically 20 to 30% too narrow, by our tests."], "caution": "Some of these results are doubtful; see the notes after them.", "values": {"surface_energy_J_per_m2": 1.15, "ionisation_energy_eV": 5.98, "electron_affinity_eV": 2.35, "ionisation_energy_hse06_eV": 6.69, "electron_affinity_hse06_eV": 2.02, "gap_at_face_eV": 3.3, "filled_surface_states_above_valence_top_eV": 0.33, "tensile_surface_stress_averaged_over_directions_N_per_m": 0.3, "outer_atoms_move_out_from_slab_middle_A": {"O": -0.34}}, "structure": {"cell": {"a": 5.51, "b": 12.469, "c": 5.601}, "sites": [["La", "8f", 0, 0.1375, 0.4891], ["Mg", "4a", 0, 0, 0], ["O", "8e", 0.25, 0.4861, 0.25], ["O", "8f", 0, 0.1776, 0.0559]], "relaxed_in": "r²SCAN", "starting_structure": "a calculated one from the Alexandria database", "slab": {"atoms": 42, "thickness_A": 16.8, "surface_cell": {"a": 5.51, "b": 6.82, "gamma": 113.8}}}, "ground_state": {"method": "r²SCAN", "program": "dft", "energy_above_hull_meV_per_atom": 35, "magnetic_order": "none"}, "notes_on_the_results": {"notes": ["The surface stress isn't converged with thickness: a thinner slab gives -0.7 N/m."]}, "run_times": {"this_property": ["The learned potential PET-OMat, first guess at the structure, which DFT may not use (14 atoms): 10 s on 4 vCPUs (Intel Xeon).", "The learned potential PET-OMat, screening and relaxations of candidate slabs, 4 runs (at most 128 atoms): from 92 s (1 face) to 12 min (13 faces) on 16 vCPUs (AMD EPYC), summing to 18 min.", "r²SCAN relaxation in a fixed cell, 8 runs (9 k-points, cell with vacuum): from 12 s (28 atoms, 6 steps) to 97 s (70 atoms, 6 steps) on 16 vCPUs, summing to 5.9 min.", "r²SCAN single point, 8 runs (cell with vacuum): from 7 s (28 atoms, 16 k-points) to 51 s (70 atoms, 9 k-points) on 16 vCPUs, summing to 3.0 min.", "r²SCAN single point, 8 runs: from 7 s (14 atoms, 60 k-points) to 34 s (28 atoms, 9 k-points, cell with vacuum) on 4 vCPUs, summing to 2.6 min.", "r²SCAN single point with band energies, 4 runs (cell with vacuum): from 29 s (42 atoms, 12 k-points, bands at 29 k-points) to 45 s (70 atoms, 9 k-points, bands at 20 k-points) on 16 vCPUs (AMD EPYC), summing to 2.5 min.", "r²SCAN single point with band energies (14 atoms, 36 k-points, bands at 1 k-point): 6 s on 4 vCPUs (AMD EPYC).", "HSE06 single point (14 atoms, 36 k-points): 13 s on 16 vCPUs (AMD EPYC).", "HSE06 single point, 4 runs (cell with vacuum): from 25 s (28 atoms, 9 k-points) to 56 s (28 atoms, 6 k-points) on 16 vCPUs, summing to 2.7 min.", "Together these used 8.7 vCPU-hours.", "These runs were for 4 cuts of its faces together."]}}